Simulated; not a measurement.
{"material": "amorphous Ta₅₅Al₁₈Nb₁₆Hf₁₁ oxide", "nominal_atomic_percent": {"Al": 5.51, "Hf": 3.37, "Nb": 4.9, "O": 69.37, "Ta": 16.85}, "how_its_cells_were_made": "The learned potential PET-MAD-S 1.6 cooled 6 melts of about 101 atoms (starting temperature 3800 to 4200 K) at 83 to 93 K/ps, with its pressure corrected to DFT's, to 45% of their starting temperature, and then to 300 K in a few ps. VASP, in r²SCAN+rVV10 without spin, then relaxed each glass's atoms and volume at 0 K. Springs kept the hot anions from pairing. So fast a quench leaves more disorder than a real glass has, and the composition may really crystallise or unmix.", "cells": 6, "density": {"method": "The volume that VASP's r²SCAN+rVV10 gave after the learned potential's quench.", "known_error": "It was 4% from the measured density (root mean square) in 45 oxide glasses and dense films.", "g_per_cm3": 6.59}, "thermal_conductivity": {"method": "Calculated by the harmonic theory of Allen and Feldman, in r²SCAN+rVV10 without spin, by our plane-wave PAW DFT code. That relaxed each cell's atoms again at its volume, to 0.003 eV/Å, and found its force constants by perturbation theory, at 500 eV and Γ. They were interpolated to 4×4×4 wavevectors, with the long-ranged forces of the Born charges. A mode's diffusivity sums its couplings to the others by the heat flux, and we gave that sum's delta function a Gaussian's standard deviation of 1.1 to 1.2 meV, which is four spacings of the lower half of the modes. The modes have Bose–Einstein statistics, and the structure is frozen at every temperature. Anharmonicity, the long free paths of sound waves, any electrons' heat and a film's interfaces are left out.", "known_error": "It usually reads low, and it failed its check on films. For about 55 bulk oxide glasses at room temperature, it gave a median 0.8 of the measured value, and 0.65 to 1.1 for eight in ten. About a quarter of those were measured as diffusivities, which we multiplied by our own heat capacities. For 19 oxide and nitride films the median was 0.8 too, but that range was 0.5 to 1.6, and it predicted the changes between one laboratory's films no better than assuming none. In–Zn and In–Ga–Zn oxides read 0.45 to 0.75, and no oxide of Hf or Zr could be checked. Other temperatures are nearly unchecked, and the cold values can be much lower still, as Si₃N₄'s was at 100 K.", "numerical_tests": "In tests on three to fourteen oxide cells each, other k-points, a higher cutoff or HSE06 moved the value at 300 K by under 2%. Twice the atoms moved Al₂O₃'s by 2%, and SiO₂'s by −1 ± 8%. VASP's force constants, with our own sum, agreed within 3% in two cells.", "cautions": ["Some of these results are doubtful; see the notes after them."], "at_300_k_w_per_m_k": 0.693, "its_standard_error_over_the_cells": 0.02, "by_cell_at_300_k_w_per_m_k": {"1": 0.727, "2": 0.725, "3": 0.732, "4": 0.666, "5": 0.662, "6": 0.648}, "thermal_diffusivity_at_300_k_mm2_per_s": 0.312, "by_temperature_w_per_m_k": {"100 K": 0.351, "150 K": 0.478, "200 K": 0.572, "250 K": 0.641, "300 K": 0.693, "400 K": 0.762, "500 K": 0.803, "600 K": 0.828}, "notes_on_the_results": {"cautions": ["In cells 1, 2, 3 and 4, some interpolated modes away from Γ are imaginary, and are left out."]}}, "minimum_thermal_conductivity": {"method": "Cahill and Pohl's formula, for comparison, with the speeds of sound from Voigt's averages of VASP's r²SCAN+rVV10 elastic constants. For those a learned potential proposed how the ions follow a strain.", "known_error": "For about 75 oxides and nitrides, the value at 300 K was a median 1.0 times the measured one, and 0.7 to 1.6 for eight in ten. Such cells' Young's moduli average about a fifth under the measured ones, so the speeds are probably a tenth low.", "longitudinal_and_transverse_speeds_km_per_s": [4.11, 2.29], "at_300_k_w_per_m_k": 0.79, "at_high_temperature_w_per_m_k": 0.85}, "thermodynamics": {"method": "Our harmonic sums over the same r²SCAN+rVV10 modes of our DFT code, at constant volume.", "known_error": "They weren't checked against measurements. They leave out anharmonicity, expansion, the glass transition and the configurational entropy.", "heat_capacity_j_per_g_k": {"100 K": 0.139, "150 K": 0.208, "200 K": 0.263, "250 K": 0.305, "300 K": 0.337, "400 K": 0.38, "500 K": 0.406, "600 K": 0.422}, "vibrational_entropy_at_300_k_j_per_k_and_mole_of_atoms": 19.2, "zero_point_energy_mev_per_atom": 74.6}, "vibrations": {"method": "Our sums over the same harmonic r²SCAN+rVV10 modes and Allen–Feldman diffusivities of our DFT code, with the cells pooled. A participation ratio is 1 where all atoms share a mode's energy equally.", "known_error": "They weren't checked against measurements. In four cells of various glasses, VASP's wavenumbers agreed within about 5 cm⁻¹ (root mean square). So small a cell describes the lowest band poorly, and overstates a localised mode's participation ratio.", "columns": ["per cent of the modes", "their mean diffusivity in mm²/s", "per cent of the conductivity at 300 K", "their mean participation ratio at Γ", "per cent of the infrared intensity at Γ, by the Born charges of every cell"], "by_wavenumber_per_cm": {"0 to 100": [9.7, 0.528, 22.5, 0.23, 0.6], "100 to 200": [16.7, 0.336, 23.8, 0.34, 3.9], "200 to 300": [15.9, 0.308, 19.3, 0.39, 10.1], "300 to 400": [13.5, 0.28, 13.4, 0.35, 13.9], "400 to 500": [11.6, 0.208, 7.4, 0.28, 12.6], "500 to 600": [9.3, 0.187, 4.5, 0.21, 17.5], "600 to 700": [8.1, 0.223, 3.8, 0.21, 19.7], "700 to 800": [5.8, 0.274, 2.7, 0.21, 12.4], "800 to 900": [4.7, 0.303, 1.9, 0.2, 5.5], "900 to 1000": [3.9, 0.187, 0.7, 0.13, 3.2], "1000 to 1100": [0.7, 0.056, 0.0, 0.05, 0.6]}}, "dielectric_response": {"method": "Perturbation theory in r²SCAN+rVV10 by our DFT code, on a shifted 2×2×2 mesh, with the ions' part from the harmonic modes at Γ. One soft mode can dominate that part in a cell, so these are medians over every cell.", "known_error": "These weren't themselves checked against measurements. In 356 oxide cells both constants were a median 2% above those of a method in VASP, whose static constant erred by about 25% against measured oxides. That one was 1.6 to 1.8 times too high for five of nine films with much La or Zr, and only 0.4 to 0.6 of the four highest measured constants, those of Nb₂O₅, SrTa₂O₆, LaLuO₃ and a bismuth borate.", "electronic_dielectric_constant": 4.06, "static_dielectric_constant": 16.1, "mean_born_charges_e": {"Al": 3.3, "Hf": 5.3, "Nb": 5.83, "O": -2.33, "Ta": 5.83}}, "run_times": ["r²SCAN+rVV10 relaxation, perturbation theory with a field and Allen–Feldman sums in our DFT code, 6 runs (98 to 104 atoms): 594 to 827 s each on 16 vCPUs (AMD EPYC, Intel Xeon)."]}